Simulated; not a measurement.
{"formula": "RhGeTe", "space_group": "Pbca", "property": "point defect", "of": {"defect": "Te vacancy"}, "method": {"name": "HSE06 supercell at one k-point, with the atoms held where r²SCAN left them after a search in PBEsol, and corrected for its size", "program": "VASP 6.6.1, with our DFT code for the band gap and the permittivities, and pydefect 0.10.1 for the correction", "known_error": "Seven anion vacancies' levels were 0.5 eV from measured ones on average."}, "notes": ["Charges from +2 to −2 were calculated, in a supercell of 96 atoms whose images lie 12.8 Å apart. There, at one mean-value k-point, away from Γ, VASP relaxed 14 defect structures with PBEsol, and then, with r²SCAN, the best at each charge that the defect held. A relaxation stops, often at its first step in the second functional, once it is predicted to gain under 4 meV more in the first or 8 meV in the second, and that gain is counted. One that runs out of steps may have up to 50 meV left. The size correction (after Kumagai and Oba) uses a static permittivity of 26 to 29 by axis, from our DFT code's perturbation theory with r²SCAN. That functional gives this crystal a direct gap of only 0.49 eV, so the permittivity is a rough one, from a coarse k-mesh that avoids the points of high symmetry."], "caution": "Some of these results are doubtful; see the notes after them.", "values": {"host_band_gap_eV": 0.66, "stable_charges": [2, 1, 0], "transition_levels": [{"charges": "+2/+1", "above_valence_band_eV": 0.31, "below_conduction_band_eV": 0.35}, {"charges": "+1/0", "above_valence_band_eV": null, "below_conduction_band_eV": null}]}, "structure": {"cell": {"a": 6.39, "b": 6.423, "c": 11.611}, "sites": [["Rh", "8c", 0.0035, 0.1126, 0.1105], ["Ge", "8c", 0.1549, 0.7322, 0.5699], ["Te", "8c", 0.1161, 0.5022, 0.8261]], "relaxed_in": "r²SCAN", "starting_structure": "a calculated one from the Materials Project"}, "ground_state": {"method": "r²SCAN", "program": "our DFT code", "energy_above_hull_meV_per_atom": 0, "magnetic_order": "none"}, "notes_on_the_results": {"notes": ["VASP then ran HSE06 on five of the defect's structures and on the perfect cell, with the atoms held. Those are the states that were stable in r²SCAN or might become so, and the hybrid hasn't tested any other charge. The valence-band top is the perfect cell's highest level, moved by r²SCAN's step from its k-point to the true top, and the gap of 0.7 eV is HSE06's by our DFT code. These values leave out spin–orbit coupling, which hardly changes the ground state's gap.", "A carrier that is widely spread in r²SCAN isn't shown to be localised in the hybrid. In so small a cell its exchange with itself and the size correction then make its level too deep, so that isn't settled.", "As the Fermi level rises through the gap, the defect's charge goes from +2 to +1, then 0. (+2/+1) lies 0.31 eV above the valence-band top and 0.35 eV below the conduction-band bottom. (+1/0) isn't settled, and came out 0.54 eV above the valence-band top and 0.12 eV below the conduction-band bottom. No negative state was found to be stable in the gap (though the crossing (0/−1) lies only 0.03 eV inside the conduction band).", "Counting from the valence-band top, the study from r²SCAN's energies, in the same gap, has (+2/+1) at 0.34 eV; (+1/0) not settled.", "At a charge of 0, its 3 nearest Rh (at first 2.70 Å away) move about 0.05 Å outwards, and its nearest Ge (at first 2.73 Å away) moves about 0.25 Å outwards. At a charge of +1, with one unpaired electron and 33% of the atoms' spin on one Rh, its 3 nearest Rh (at first 2.70 Å away) move about 0.1 Å outwards, and its nearest Ge (at first 2.73 Å away) moves about 0.25 Å outwards. At a charge of +2, its 3 nearest Rh (at first 2.70 Å away) move about 0.1 Å outwards, and its nearest Ge (at first 2.73 Å away) moves about 0.25 Å outwards.", "The remaining notes are on the crystal's structure and ground state.", "The ground state's band edges weren't searched for again with spin–orbit coupling, so its gap with that may be too wide.", "In r²SCAN, a gap as narrow as this crystal's is often half the real one, or less."]}, "run_times": {"this_property": ["Our DFT code, r²SCAN single point (24 atoms, 18 k-points): 15 s on 4 vCPUs (Intel Xeon 6975P-C).", "Our DFT code, HSE06 single point with band energies (24 atoms, 54 k-points, bands at 5 k-points): 7.0 min on 32 vCPUs (AMD EPYC).", "Our DFT code, HSE06 single point (24 atoms, 54 k-points): 3.8 min on 32 vCPUs (AMD EPYC).", "Our DFT code, r²SCAN single point with band energies (24 atoms, 75 k-points, bands at 4 k-points): 35 s on 4 vCPUs (Intel Xeon 6975P-C).", "Our DFT code, r²SCAN DFPT permittivity and Born charges with their ground state (24 atoms, 18 k-points): 9.4 min on 16 vCPUs (AMD EPYC).", "Our DFT code, r²SCAN DFPT Γ-point phonons with their ground state (24 atoms, 18 k-points): 90 min on 16 vCPUs (AMD EPYC).", "pydefect, finite-size charge corrections, 18 runs: 1 to 3 s each on 4 vCPUs, summing to 44 s.", "Its runs, timed or not, include those on the perfect crystal, and the semilocal search for the defect's structures."]}}